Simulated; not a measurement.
{"formula": "Ag3ZnAl4", "space_group": "Immm", "property": "optical response and colour of a metal", "method": {"name": "r²SCAN", "program": "dft", "known_error": "In our tests on 21 metals, its reflectance near 633 nm missed the measured one by 4 percentage points in the median, but by 19 to 28 in copper, TiN and AuAl₂, and in an earlier test by 38 in VN."}, "notes": ["The spectrum is that of independent particles, without local fields or spin–orbit coupling. The free electrons' damping isn't calculated, but taken as 0.1 eV. The transitions between bands are smeared by 0.1 eV, and their lifetimes, which would smooth peaks and dips, are left out.", "A reflectance is a flat surface's at normal incidence, and the colour is that of its mirror reflection in daylight. They and ε are means over polarisations. The film is free-standing and has that mean ε, and the sunlight is AM1.5G. The sphere is far smaller than the wavelength, and a value for a range is a mean over photon energy.", "r²SCAN puts the filled d bands of Ag too high, so any transitions from them begin too low, in a true metal by some tenths of an eV.", "The lowest plasmon is taken as the first energy at which ε₁ rises through zero with an ε₂ under 2, or under 5 if that zero is sharp. The strongest peak of energy loss can lie far higher. Over 8 eV ε₁ often grazes zero, so the plasmon can be many eV wide, and another zero could have counted. Its energy hasn't been tested against measurement."], "values": {"unscreened_plasma_energy_of_free_electrons_eV": 6.08, "least_unscreened_plasma_energy_over_polarisations_eV": 5.98, "polarisation_of_plasmon_and_onset": "none, as they are those of the mean ε", "lowest_plasmon_eV": 12.6, "interband_onset_eV": null, "reflectance_percent": {"450 nm": 71, "550 nm": 71, "633 nm": 69, "650 nm": 69}, "permittivity_at_633_nm": {"ε1": -12, "ε2": 35}, "interband_ε2": {"0.5 eV": 46, "0.75 eV": 41, "1 eV": 40, "1.25 eV": 46, "1.5 eV": 41, "2 eV": 34, "3 eV": 15, "5 eV": 2.6}, "plasmonic_quality_−ε1/ε2_at_633_nm": 0.36, "colour_CIELAB": {"L*": 87, "a*": -1, "b*": -1, "C*": 1}, "sunlight_absorbed_by_an_opaque_piece_percent": 29, "daylight_through_a_10_nm_film_percent": 12, "width_of_hyperbolic_range_eV": 0.0, "absorption_of_a_small_sphere_in_water_um2_per_um3": {"400 to 700 nm": 8.8, "700 to 1350 nm": 3.3}, "mean_interband_ε2_from_800_to_2500_nm": 43}, "structure": {"cell": {"a": 2.901, "b": 7.245, "c": 13.056}, "sites": [["Ag", "2a", 0, 0, 0], ["Ag", "4j", 0.5, 0, 0.3331], ["Zn", "2c", 0.5, 0.5, 0], ["Al", "8l", 0, 0.3119, 0.3451]], "relaxed_in": "r²SCAN", "starting_structure": "a calculated one from the Alexandria database"}, "ground_state": {"method": "r²SCAN", "program": "dft", "energy_above_hull_meV_per_atom": 83, "magnetic_order": "none"}, "notes_on_the_results": {"notes": ["The free electrons' plasma energy is 6.08 eV (6.0 along a, 6.2 along b and 6.0 along c). With the transitions between bands, the lowest plasmon lies at 12.60 eV, where the mean ε₁ rises through zero and ε₂, with the free electrons' part, is 1.0.", "Up to 8 eV, the mean ε₂ of the transitions between bands has a local peak of 46 at 1.3 eV. It is already over 1 at 0.3 eV, the lowest energy that is looked at, so no onset is given. A clear window, in which it stays under 1 just above the plasmon, is looked for only where the plasmon lies under 5 eV.", "At 633 nm, depending on the polarisation, it reflects 69% along a, 71% along b and 66% along c, a contrast of 4 points by the unrounded values.", "The absorption of a small sphere of it in water has no strong, clear peak between 0.5 and 5 eV, but rises to 158 μm² per μm³ by 5 eV. The sphere's plasmon needs ε₁ near −3.5 and a small ε₂.", "From 1.10 eV to 1.32 eV, ε₁ is negative for one polarisation and positive for another. But to count as hyperbolic it has to be larger in size than ε₂ in both, and no such range is 0.05 eV wide. Within that stretch it comes nearest at 1.20 eV, where ε is −13 + 50i along a, 4.1 + 49i along b and 1.5 + 42i along c."]}, "run_times": {"this_property": ["r²SCAN single point with independent-particle optics (8 atoms, 480 k-points, 240-point k-mesh for the optics, 83 bands, k·p interpolation between the k-points): 38 s on 4 vCPUs (AMD EPYC)."]}}